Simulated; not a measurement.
{"formula": "La5Mo4O16", "space_group": "P1", "property": "electric field gradients and quadrupole couplings", "method": {"name": "r²SCAN+U (U = 2.7 eV on Mo)", "program": "dft", "known_error": "In our tests on 74 crystals, none a known magnet or with a U, 83 quadrupole couplings lay typically 10% from the measured ones, but small ones can be far off, and in four salts with nearly degenerate d orbitals Fe's Mössbauer splittings were mostly 1.6 to 3 times too large."}, "notes": ["The gradients are for atoms at rest. Vzz is the tensor's principal value of largest size. A coupling is the size of eQVzz/h, for the isotope's tabulated quadrupole moment Q (Stone, IAEA, INDC(NDS)-0833, 2021). A site's number counts its element's sites in the structure's order.", "The gradients are those of the magnetic state, whose order, uneven filling of the orbitals or slight distortion can give a site a gradient or an asymmetry that the structure's symmetry forbids. Where it makes a site's atoms differ, the largest is given. An NQR line leaves out the hyperfine field of that order, which would split it.", "The remaining notes are on the crystal's structure and ground state.", "The gap in r²SCAN+U may be too narrow, but a U on Mo or W can also open a gap in a crystal that is really a metal.", "r²SCAN+U can choose the wrong magnetic order, or give one to a crystal that really has none.", "With a U, an order of the d orbitals can distort a crystal far more than it really does.", "A U works against bonds between atoms of Mo or W, and favours moments in their place: in our tests with r²SCAN, it removed the pairs of MoO₂'s measured structure, and took the real La₂Mo₂O₇ from 9 to 67 meV per atom above the hull. This crystal has such bonds, so its energy above the hull is probably too high."], "caution": "Some of these results are doubtful; see the notes after them.", "structure": {"cell": {"a": 5.651, "b": 5.66, "c": 10.48, "alpha": 93.53, "beta": 93.95, "gamma": 90.07}, "sites": [["La", "1a", 0, 0, 0], ["La", "1a", 0.0288, 0.5081, 0.724], ["La", "1a", 0.4713, 0.9701, 0.3087], ["La", "1a", 0.5137, 0.0232, 0.7135], ["La", "1a", 0.9593, 0.4819, 0.2972], ["Mo", "1a", 0.4331, 0.4351, 0.1132], ["Mo", "1a", 0.4952, 0.4946, 0.5087], ["Mo", "1a", 0.5557, 0.5557, 0.9021], ["Mo", "1a", 0.9942, 0.9929, 0.5083], ["O", "1a", 0.0701, 0.0762, 0.6816], ["O", "1a", 0.1837, 0.2827, 0.4627], ["O", "1a", 0.2096, 0.2101, 0.1811], ["O", "1a", 0.2219, 0.6846, 0.1478], ["O", "1a", 0.2907, 0.7744, 0.8675], ["O", "1a", 0.2978, 0.8085, 0.5057], ["O", "1a", 0.3038, 0.3085, 0.9426], ["O", "1a", 0.4511, 0.4511, 0.7038], ["O", "1a", 0.5411, 0.5436, 0.3144], ["O", "1a", 0.6822, 0.223, 0.1494], ["O", "1a", 0.6841, 0.6795, 0.07], ["O", "1a", 0.6902, 0.1784, 0.5094], ["O", "1a", 0.7736, 0.2905, 0.8684], ["O", "1a", 0.779, 0.7825, 0.8324], ["O", "1a", 0.8106, 0.7021, 0.5502], ["O", "1a", 0.9199, 0.9158, 0.3329]], "relaxed_in": "r²SCAN+U (U = 2.7 eV on Mo)", "starting_structure": "a calculated one from the Materials Project"}, "values": {"sites": {"La1": {"Vzz_1e21_V_per_m2": -17.5, "asymmetry": 0.32, "Vzz_axis": "towards a neighbouring O", "isotope": "139La", "quadrupole_coupling_size_MHz": 87.1, "highest_NQR_line_MHz": 18.5}, "La2": {"Vzz_1e21_V_per_m2": -17.5, "asymmetry": 0.23, "Vzz_axis": "at 19° to its shortest bond (to O)", "isotope": "139La", "quadrupole_coupling_size_MHz": 87.2, "highest_NQR_line_MHz": 18.6}, "La3": {"Vzz_1e21_V_per_m2": -13.2, "asymmetry": 0.47, "Vzz_axis": "towards a neighbouring O", "isotope": "139La", "quadrupole_coupling_size_MHz": 66.0, "highest_NQR_line_MHz": 13.8}, "La4": {"Vzz_1e21_V_per_m2": -14.3, "asymmetry": 0.73, "Vzz_axis": "towards a neighbouring O", "isotope": "139La", "quadrupole_coupling_size_MHz": 71.5, "highest_NQR_line_MHz": 14.4}, "La5": {"Vzz_1e21_V_per_m2": -19.4, "asymmetry": 0.1, "Vzz_axis": "at 33° to its shortest bond (to O)", "isotope": "139La", "quadrupole_coupling_size_MHz": 96.9, "highest_NQR_line_MHz": 20.7}, "Mo1": {"Vzz_1e21_V_per_m2": -3.7, "asymmetry": 0.27, "isotope": "95Mo", "quadrupole_coupling_size_MHz": 1.97, "highest_NQR_line_MHz": 0.582}, "Mo2": {"Vzz_1e21_V_per_m2": 3.03, "asymmetry": 0.8, "isotope": "95Mo", "quadrupole_coupling_size_MHz": 1.61, "highest_NQR_line_MHz": 0.441}, "Mo3": {"Vzz_1e21_V_per_m2": 11.5, "asymmetry": 0.85, "isotope": "95Mo", "quadrupole_coupling_size_MHz": 6.14, "highest_NQR_line_MHz": 1.66}, "Mo4": {"Vzz_1e21_V_per_m2": -5.64, "asymmetry": 0.53, "isotope": "95Mo", "quadrupole_coupling_size_MHz": 3.0, "highest_NQR_line_MHz": 0.858}, "O1": {"Vzz_1e21_V_per_m2": -2.26, "asymmetry": 0.2, "isotope": "17O", "quadrupole_coupling_size_MHz": 1.4, "highest_NQR_line_MHz": 0.417}, "O2": {"Vzz_1e21_V_per_m2": 4.88, "asymmetry": 0.28, "isotope": "17O", "quadrupole_coupling_size_MHz": 3.02, "highest_NQR_line_MHz": 0.893}, "O3": {"Vzz_1e21_V_per_m2": -3.56, "asymmetry": 0.45, "isotope": "17O", "quadrupole_coupling_size_MHz": 2.2, "highest_NQR_line_MHz": 0.638}, "O4": {"Vzz_1e21_V_per_m2": -2.54, "asymmetry": 0.53, "isotope": "17O", "quadrupole_coupling_size_MHz": 1.57, "highest_NQR_line_MHz": 0.448}, "O5": {"Vzz_1e21_V_per_m2": 2.74, "asymmetry": 0.7, "isotope": "17O", "quadrupole_coupling_size_MHz": 1.7, "highest_NQR_line_MHz": 0.471}, "O6": {"Vzz_1e21_V_per_m2": 3.97, "asymmetry": 0.62, "isotope": "17O", "quadrupole_coupling_size_MHz": 2.46, "highest_NQR_line_MHz": 0.693}, "O7": {"Vzz_1e21_V_per_m2": -3.51, "asymmetry": 0.97, "isotope": "17O", "quadrupole_coupling_size_MHz": 2.17, "highest_NQR_line_MHz": 0.578}, "O8": {"Vzz_1e21_V_per_m2": 4.82, "asymmetry": 0.27, "isotope": "17O", "quadrupole_coupling_size_MHz": 2.98, "highest_NQR_line_MHz": 0.883}, "O9": {"Vzz_1e21_V_per_m2": 5.0, "asymmetry": 0.29, "isotope": "17O", "quadrupole_coupling_size_MHz": 3.1, "highest_NQR_line_MHz": 0.914}, "O10": {"Vzz_1e21_V_per_m2": -2.53, "asymmetry": 0.76, "isotope": "17O", "quadrupole_coupling_size_MHz": 1.57, "highest_NQR_line_MHz": 0.431}, "O11": {"Vzz_1e21_V_per_m2": 2.74, "asymmetry": 0.7, "isotope": "17O", "quadrupole_coupling_size_MHz": 1.7, "highest_NQR_line_MHz": 0.472}, "O12": {"Vzz_1e21_V_per_m2": 3.99, "asymmetry": 0.55, "isotope": "17O", "quadrupole_coupling_size_MHz": 2.47, "highest_NQR_line_MHz": 0.703}, "O13": {"Vzz_1e21_V_per_m2": 2.57, "asymmetry": 0.79, "isotope": "17O", "quadrupole_coupling_size_MHz": 1.59, "highest_NQR_line_MHz": 0.436}, "O14": {"Vzz_1e21_V_per_m2": 2.74, "asymmetry": 0.78, "isotope": "17O", "quadrupole_coupling_size_MHz": 1.69, "highest_NQR_line_MHz": 0.464}, "O15": {"Vzz_1e21_V_per_m2": 4.77, "asymmetry": 0.4, "isotope": "17O", "quadrupole_coupling_size_MHz": 2.95, "highest_NQR_line_MHz": 0.86}, "O16": {"Vzz_1e21_V_per_m2": -2.51, "asymmetry": 0.25, "isotope": "17O", "quadrupole_coupling_size_MHz": 1.56, "highest_NQR_line_MHz": 0.461}}}, "ground_state": {"method": "r²SCAN+U", "program": "dft", "energy_above_hull_meV_per_atom": 19, "magnetic_order": "ferrimagnetic"}, "notes_on_the_results": {"notes": ["Where the asymmetry is near 1, Vzz's sign and axis say little.", "The remaining notes are on the crystal's structure and ground state.", "The crystal's relaxation began in space group P-1 with 25 atoms in the primitive cell, and didn't keep that symmetry.", "The electrons with a U may settle in several states, and this is the lowest that a search found in this cell."]}, "run_times": {"this_property": ["r²SCAN+U single point with electric field gradients (50 atoms, 60 k-points, spin-polarised): 4.2 min on 16 vCPUs (AMD EPYC)."]}}